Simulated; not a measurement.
{"formula": "Cs3Na2AgF9", "space_group": "P-3m1", "property": "relaxed structure and formation energy", "method": {"name": "r²SCAN", "program": "dft", "known_error": "On oxides and halides in our tests, it missed measured formation enthalpies by 0.07 eV per atom and volumes by 1% on average. Its competing phases and elements may have used any of our builds. Put on one zero, their energies agreed within 0.13 meV per atom in nine of ten, but about one magnetic run in fifty ended in another state."}, "notes": ["A learned potential took the relaxation's first steps, and DFT finished it. No distortion of lower symmetry was looked for, except any that an order of spins or orbitals brings, so the crystal may be unstable against one.", "The hull is built from a list of measured and predicted phases of these elements, in the same method. Most of those were relaxed by a learned potential and then loosely by DFT, which in a few left the potential's cell as it was.", "In our tests the cohesive energies of 22 transition metals missed by 0.4 eV per atom on average, and a compound carries its elements' errors in proportion.", "The states at the Fermi level are averaged over about 0.1 eV.", "A label such as Cs1 counts that element's sites, in the structure's order.", "The formation energy is relative to bcc Cs, bcc Na, fcc Ag and F₂ molecules.", "Our list of phases has no other structure of this formula, so none was compared.", "Without a U, r²SCAN can turn an insulating oxide or halide with moments into a metal.", "r²SCAN can give a metal moments that are too large, or that the real one lacks, and can choose the wrong order."], "caution": "Some of these results are doubtful; see the notes after them.", "structure": {"cell": {"a": 6.3, "c": 7.751}, "sites": [["Cs", "1a", 0, 0, 0], ["Cs", "2d", "1/3", "2/3", 0.3051], ["Na", "2d", "1/3", "2/3", 0.8398], ["Ag", "1b", 0, 0, 0.5], ["F", "3e", 0.5, 0, 0], ["F", "6i", 0.1522, 0.8478, 0.6475]], "relaxed_in": "r²SCAN", "before_relaxation": {"source": "a calculated one from the Alexandria database", "space_group": "P-3m1", "cell": {"a": 6.4, "c": 7.938}, "sites": [["Cs", "1a", 0, 0, 0], ["Cs", "2d", "1/3", "2/3", 0.3113], ["Na", "2d", "1/3", "2/3", 0.8361], ["Ag", "1b", 0, 0, 0.5], ["F", "3e", 0.5, 0, 0], ["F", "6i", 0.1539, 0.8461, 0.6494]]}}, "values": {"formation_energy_eV_per_atom": -2.366, "energy_above_hull_meV_per_atom": 21, "cohesive_energy_eV_per_atom": 3.37, "band_gap_eV": 0.0, "states_at_fermi_level_per_eV_per_atom": 0.59, "unenhanced_sommerfeld_coefficient_mJ_per_K2_per_mol_of_atoms": 1.4, "density_g_per_cm3": 4.51, "volume_Å3_per_atom": 17.76, "magnetic_order": "ferromagnetic", "kind_of_order_is_decided_in_this_method": false, "net_moment_μB_per_formula_unit": 1.0, "dimensions_of_bonding": 3, "is_polar": false, "nearest_neighbours_Å": {"Ag–F": 2.02, "Na–F": 2.2, "Cs–F": 2.98}, "neighbours": {"Cs1": "12 F (6 at 3.15 and 6 at 3.20 Å) [CsF₁₂ cuboctahedron]", "Cs2": "12 F (3 at 2.98, 6 at 3.18 and 3 at 3.31 Å) [CsF₁₂ cuboctahedron]", "Na": "6 F (3 at 2.20 and 3 at 2.48 Å) [NaF₆ octahedron, uneven bonds]", "Ag": "6 F at 2.02 Å [AgF₆ octahedron]", "F1": "2 Na at 2.20 Å (180° apart) and 4 Cs (2 at 2.98 and 2 at 3.15 Å)", "F2": "1 Ag at 2.02 Å, 1 Na at 2.48 Å and 4 Cs (2 at 3.18, 1 at 3.20 and 1 at 3.31 Å)"}, "shortest_distances_of_other_pairs_Å": {"Cs–Na": 3.61, "Cs–Ag": 3.88}, "lowest_mixture_of_other_formulas": [{"formula": "Cs2AgF6", "space_group": "C2/m", "share_of_atoms": 0.6, "formation_energy_eV_per_atom": -2.033, "structure_is_from": "our own calculations"}, {"formula": "NaF", "space_group": "Fm-3m", "share_of_atoms": 0.267, "formation_energy_eV_per_atom": -2.951, "structure_is_from": "the Materials Project"}, {"formula": "CsF", "space_group": "Fm-3m", "share_of_atoms": 0.133, "formation_energy_eV_per_atom": -2.856, "structure_is_from": "the Materials Project"}], "energy_above_that_mixture_meV_per_atom": 21}, "notes_on_the_results": {"notes": ["Through its 6 F, Na shares corners with 3 Na (Na–F–Na 180°) and 3 Ag. Through its 6 F, Ag shares corners with 6 Na. That count leaves out Cs.", "The magnetic order is undecided, since the lowest states are too close to rank with confidence.", "A distortion to a lower symmetry strains the crystal by up to 0.9% and shifts atoms by up to 0.08 Å, which is averaged out in the structure that is given. Before that averaging, Ag has 6 F (4 at 1.97 and 2 at 2.10 Å).", "Its Fermi level lies about 0.1 eV below a gap of about 0.5 eV, with 1 hole between them for every 15 atoms."]}, "run_times": {"relaxation_and_ground_state": ["The learned potential PET-MAD, first guess at the structure, which DFT may not use (15 atoms): 9 s on 4 vCPUs (Intel Xeon).", "r²SCAN single point, 5 runs (15 atoms): from 10 s (36 k-points, spin-polarised) to 25 s (144 k-points, spin-polarised, light settings) on 4 vCPUs (Intel Xeon), summing to 86 s.", "r²SCAN single point, 12 runs (spin-polarised): from 11 s (15 atoms, 100 k-points, light settings) to 90 s (30 atoms, 256 k-points) on 16 vCPUs (Intel Xeon), summing to 6.8 min.", "r²SCAN relaxation, 3 runs (spin-polarised): from 17 s (15 atoms, 144 k-points, 7 steps) to 61 s (60 atoms, 36 k-points, 4 steps) on 16 vCPUs, summing to 2.0 min.", "r²SCAN single point with band energies, 2 runs (15 atoms, 384 k-points, spin-polarised): 36 s (bands at 44 k-points) and 52 s (bands at 268 k-points) on 16 vCPUs (Intel Xeon).", "Together these used 2.9 vCPU-hours."]}}